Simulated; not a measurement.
{"fragment": "Si(CH3)3(N(C(CH3)(NCH3))(CH3))", "formula": "SiC7H18N2", "face": "Cu(111)", "about": "Part of a network of reactions for the thermal atomic layer deposition of Cu on itself. The slab was cut from the crystal at rev-vdW-DF2's lattice (a = 3.608 Å), and is 6.2 Å thick, with its lowest 50% of atoms held. In rev-vdW-DF2's tests of this slab with Cl, CO and an adatom, a finer k-mesh than the energies' moved an energy of adsorption by up to 0.02 eV (1.4%), a wider cell (where the site was the same) by 0.03 eV (2.2%), and more held layers by 0.04 eV (3.0%), where the percentages are of those energies' mean size.", "method": "Plane-wave PAW DFT. rev-vdW-DF2 made the structures and vibrations, from starts that learned potentials proposed, and r²SCAN+rVV10, optB88-vdW and RPBE are single points on those structures. optB88-vdW is close kin to rev-vdW-DF2, so their agreement shows little, and RPBE has no dispersion, so it binds large fragments too weakly. A star marks what is adsorbed. Each fragment is alone in its cell on a clean face, where a film that grows is crowded and rough. Energies are electronic, with no zero-point energy unless they say so. The slab is Cu100, with its lowest 50 atoms held, in a cell of 1.41 nm² by 25 Å, with a dipole correction. Its k-mesh is 2×2 shifted for structures and 3×3 shifted for energies, which are extrapolated from a Gaussian smearing of 0.2 eV. Each energy had a search for lower electronic states. rev-vdW-DF2's also tested for a magnet, and the other methods have spin only where it found one. Free molecules and solids were relaxed in rev-vdW-DF2 too, in cells and meshes of their own, and each method has one cutoff for them and the slab. Atoms count as bonded within 1.22 times the sum of their covalent radii plus 0.1 Å, and hollows of different stacking aren't told apart. Wavenumbers are with the slab held still, so by the reduced mass the stretch of a bond to one of its atoms is too low, by up to about half where that atom is much the lighter.", "search": "The learned potential PET-MAD relaxed 112 starts, which were made by bringing the free molecule down onto the face, so a form that lies behind a barrier isn't among them. It then tried 96 changes to the lowest. Another learned potential relaxed 144 more starts. DFT relaxed 4 of the proposed structures.", "known_errors": ["Against 9 binding energies of H, O and small molecules on Ru, Rh and Ir, derived from measurements, the mean absolute error was 0.33 eV (29% of the mean size) in rev-vdW-DF2, 0.49 (43%) in r²SCAN+rVV10, 0.33 (29%) in optB88-vdW and 0.29 (25%) in RPBE. In rev-vdW-DF2, all of them were too strong. RPBE's error is mostly that of NH₃ and two alkanes, which it binds too weakly or not at all. In rev-vdW-DF2, 7 differences between them of over 0.2 eV (0.61 on average) were 25% off, and 100% had the right sign. So rev-vdW-DF2 missed our pass mark (0.2 eV and 25%, with differences under 50% off and 85% right in sign). Trends between faces are barely tested. No measured case had a halogen, a precursor or a large ligand, or was on Mo or a compound.", "A random 75 early fragments were searched again, about three times as hard and from another seed. In rev-vdW-DF2 that found a state over 0.1 eV lower (3% of a mean formation energy) in 6 of them, by at most 0.8 eV. The larger ones among them had had about 50 to 65 starts on PET-MAD, where later ones have 112."], "adsorption_energy_eV": {"reaction": "Si(CH3)3(N(C(CH3)(NCH3))(CH3))(g) → Si(CH3)3(N(C(CH3)(NCH3))(CH3))*", "rev-vdW-DF2": -0.97, "r²SCAN+rVV10": -1.27, "optB88-vdW": -1.14, "RPBE": 0.63, "range": "1.90 eV, 190% of their mean size (0.30 eV without RPBE)", "signs": "differ, but only by RPBE's"}, "formation_energy_eV": {"reaction": "7 CH4(g) + 2 NH3(g) + SiH4(g) → Si(CH3)3(N(C(CH3)(NCH3))(CH3))* + 10 H2(g)", "rev-vdW-DF2": 3.97, "r²SCAN+rVV10": 4.31, "optB88-vdW": 3.68, "RPBE": 7.04, "range": "3.36 eV, 71% of their mean size (0.63 eV without RPBE)", "signs": "agree"}, "desorption": {"about": "Whole, by detailed balance with an ideal gas, assuming that every collision sticks with no barrier, on 15 sites a nm². It may react sooner. The adsorbate's atoms vibrate harmonically on a rigid slab, with imaginary modes and those under 50 cm⁻¹ raised to that, which understates the entropy of what is loosely bound.", "°C": [200, 300, 400], "rev-vdW-DF2_zero_point_change_on_adsorbing_eV": 0.02, "free_energy_of_adsorption_at_10_Pa_eV": {"rev-vdW-DF2": [0.54, 0.85, 1.15], "r²SCAN+rVV10": [0.23, 0.54, 0.85], "optB88-vdW": [0.36, 0.67, 0.97]}, "log10_rate_constant_per_s": {"rev-vdW-DF2": [9.5, 11.2, 12.3], "r²SCAN+rVV10": [6.3, 8.5, 10.1], "optB88-vdW": [7.7, 9.6, 11.0], "range": [3.2, 2.7, 2.2]}, "unbound_at_this_structure_or_too_weakly_bound_for_a_rate_in": ["RPBE"]}, "in_rev-vdW-DF2": {"bonded": "N to 1 Cu", "bonds_to_the_slab_Å": {"N5–Cu(s)": [2.13]}, "own_bonds_Å": {"C1–N5": 1.46, "N5–C6": 1.32, "C6–C7": 1.51, "C6–N11": 1.36, "N11–C12": 1.47, "N11–Si16": 1.81, "Si16–C17": 1.88, "Si16–C21": 1.88, "Si16–C25": 1.87}, "bader_charge_e": 0.02, "bader_charges_e": {"C1": 0.31, "N5": -1.1, "C6": 1.01, "C7": 0.01, "N11": -1.42, "C12": 0.3, "Si16": 2.85, "C17": -0.71, "C21": -0.74, "C25": -0.74}, "work_function_eV": {"clean": 5.04, "with_it": 3.82}, "d_band_centre_of_the_bonded_atoms_when_clean_eV": -2.45, "largest_move_of_a_slab_atom_Å": 0.34, "wavenumbers_cm-1": "27 37 51 57 64 73 93 113 137 152 158 164 171 187 193 207 211 227 246 262 274 315 365 378 405 483 584 607 665 672 683 690 746 754 826 833 835 858 956 1001 1043 1060 1064 1077 1110 1174 1242 1243 1251 1337 1347 1371 1387 1389 1391 1394 1403 1408 1409 1413 1414 1421 1431 1438 1443 1507 2791 2814 2904 2915 2916 2942 2944 2953 2964 2979 2984 2991 3009 3010 3018 3018 3035 3081", "poses_and_their_eV_above_it_on_the_structures_mesh": [["N to 1 Cu", 0.0], ["N to 1 Cu", 0.06]], "structure_Å": "C1 0.00 0.00 2.74; H2 0.84 -0.55 2.29; H3 -0.94 -0.45 2.35; H4 0.04 -0.19 3.83; N5 0.14 1.42 2.43; C6 -0.59 2.24 3.17; C7 -1.81 1.74 3.89; H8 -2.45 1.15 3.21; H9 -1.51 1.07 4.71; H10 -2.41 2.54 4.32; N11 -0.22 3.55 3.35; C12 1.17 3.90 3.08; H13 1.30 4.43 2.11; H14 1.55 4.57 3.86; H15 1.78 2.98 3.05; Si16 -1.23 4.85 4.10; C17 -1.10 4.66 5.97; H18 -0.06 4.67 6.30; H19 -1.56 3.72 6.32; H20 -1.63 5.49 6.47; C21 -3.01 4.79 3.52; H22 -3.37 5.81 3.31; H23 -3.70 4.34 4.26; H24 -3.12 4.22 2.58; C25 -0.46 6.48 3.60; H26 -1.13 7.30 3.94; H27 0.53 6.66 4.03; H28 -0.38 6.57 2.50; Cu(s) 0.37 1.70 0.34"}, "run_times": ["a search for a fragment's poses with the learned potential PET-MAD (128 atoms): 1,868 s on 16 vCPUs (AMD EPYC).", "relaxations with a learned potential, and not DFT (128 atoms): 43 s on one shared H100.", "rev-vdW-DF2 relaxation of a slab, 5 runs (100 to 128 atoms): 52 to 674 s each on 16 vCPUs (AMD EPYC, Intel Xeon).", "rev-vdW-DF2 single point on a slab, with a search for lower electronic states, 3 runs (100 to 128 atoms): 39 to 812 s each on 16 vCPUs (AMD EPYC, Intel Xeon).", "r²SCAN+rVV10 single point on a slab, with a search for lower electronic states, 2 runs (100 to 128 atoms): 264 to 287 s each on 16 vCPUs (AMD EPYC).", "optB88-vdW single point on a slab, with a search for lower electronic states, 2 runs (100 to 128 atoms): 132 to 194 s each on 16 vCPUs (AMD EPYC, Intel Xeon).", "RPBE single point on a slab, with a search for lower electronic states, 2 runs (100 to 128 atoms): 118 to 296 s each on 16 vCPUs (Intel Xeon).", "rev-vdW-DF2 force constants of an adsorbate by finite differences in the DFT code, 5 runs (128 atoms): 1,442 to 3,704 s each on 16 vCPUs (AMD EPYC, Intel Xeon)."]}